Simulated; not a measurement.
{"property": "how strain changes a hop's barrier", "host": "WC-type TaN", "formula": "TaN", "defect": "Pt on a site of Ta paired with a vacancy of Ta", "symbol": "Pt_Ta–v_Ta", "method": "Plane-wave PAW DFT, in a supercell of 96 sites with 5×5×4 k-points, Methfessel–Paxton smearing of 0.2 eV and the defect's own symmetry, at 0 K and without vibrations, dispersion or spin–orbit coupling. The starts are the lowest form and the highest saddle of the lowest path for long-range travel that a search with elastic bands had found in r²SCAN, without strain and with an older build. That path keeps the vacancy within 4.2 Å of the guest. PBEsol relaxed the atoms to 0.005 eV/Å without strain, and to 0.01 at each strain of the series. The saddle, to twice those forces, came from a minimum-mode search on 2×2×2 k-points that tested its curvature and order once but not its ends, and was mostly followed by relaxations across that mode and our own Newton steps along it. r²SCAN and RPBE each moved the atoms again, without strain. Each method has its own lattice and elastic constants, and its cutoff's middle is 510 eV in PBEsol, 570 eV in r²SCAN and 510 eV in RPBE. Each relaxed cell was searched for lower electronic states of that symmetry. A strained one starts from the unstrained structure and magnetic order, so another form may come lower under strain. Dipoles come from the stress less the perfect supercell's, averaged over the defect's own symmetry.", "known_error": "This kind missed its check against measurements. The main methods missed five measured migration volumes, all small and four of them in metals, by 93% of their mean size on average, and one in its sign. PBEsol came within 15% on average of ten activation volumes of diffusion in Cu, Ag, Au and Al, but those are mostly the vacancy's formation. Five interstitials' anisotropies at rest in bcc metals came within 4% on average, though four were measured only as one range. No compound or saddle's anisotropy was checked. The k-mesh suits the barrier and the migration volume, in which its error mostly cancels, but is coarse for each state's own relaxation volume and dipole. ", "definitions": "Strain and stress are positive in tension. The conventional cell's a lies along x and its b in the plane of x and y, and tensors are listed as xx, yy, zz, yz, xz and xy. The elastic dipole is minus the formation energy's slope in the strain, with the atoms' chemical potentials fixed. The relaxation volume is that energy's slope in the pressure, where 1 Å³ is 6.24 meV/GPa. It's the crystal's change of volume at a fixed number of sites. An atom's listed neighbours are only its nearest, and may leave out bonds that are over about a tenth longer. So these volumes and the series leave out the new site that a vacancy's atom may take elsewhere, which its formation volume and enthalpy would include. The barrier is the saddle's energy over the lowest form's, which needn't lie beside it, and leaves out the defect's formation. The migration dipole is the saddle's less the mean over the lowest form's orientations, and a positive migration volume means that pressure raises the barrier. Under biaxial strain the crystal is a film on the named plane with a free face, and under uniaxial stress a bar along the named direction with free sides, both by linear elasticity. Slopes are for the printed orientation under each equivalent plane or direction. The series takes at each sign the one that lowers the energy most, as if the defect could turn, and does so for the form and the saddle separately, so it gives the easiest copy of this hop, which needn't be enough for long-range travel. The barrier's slopes hold only while a strain splits the lowest form's orientations by less than kT.", "notes": ["In this host the slopes under biaxial strain or uniaxial stress may depend on the k-mesh. In three of eight repeats on a finer k-mesh in non-cubic metals, a single defect's slope under biaxial strain or uniaxial stress moved by 12 to 17%, while its volume held.", "The series changes the barrier by more than the margin at which the search met another saddle on this path. No such rival was strained, so at the larger strains this needn't be the barrier to travel.", "Without strain, one such path runs only within one plane, or any equivalent one, and the search found none as low that spreads further.", "At some strains the program doubted the state or energy of the lowest form (carriers_across_gap)."], "host_crystal": {"space_group": "P-6m2", "a_b_c_Å": {"PBEsol": [2.924, 2.924, 2.871], "r²SCAN": [2.936, 2.936, 2.885], "RPBE": [2.964, 2.964, 2.913]}, "volume_per_atom_Å3": {"PBEsol": 10.63, "r²SCAN": 10.77, "RPBE": 11.08}, "bulk_modulus_GPa": {"PBEsol": 359, "r²SCAN": 356, "RPBE": 319}, "elastic_constants_in_PBEsol_GPa": {"C11": 666, "C12": 216, "C13": 156, "C33": 852, "C44": 254, "C66": 225}}, "lowest_form": {"structure_in_PBEsol": {"point_group_within_0.04_Å": "-6m2", "in_words": "One Pt lies between the sites, with 3 N at 2.00 Å. A site of Ta, which in the perfect crystal has 6 neighbours at a mean 2.22 Å, is empty, with 6 N at 2.33 to 2.46 Å from its middle. A second has the same distances. The host's other largest moves are N by 0.32 Å, N by 0.32 Å and N by 0.32 Å.", "nearest_atoms_Å": ["Pt 0.00 0.00 0.00", "N 0.00 2.00 0.00", "N 1.74 -1.00 0.00", "N -1.74 -1.00 0.00", "N 1.55 -0.89 -2.93", "N -1.55 -0.89 -2.93", "N 0.00 1.78 2.93", "N 1.55 -0.89 2.93", "N -1.55 -0.89 2.93", "N 0.00 1.78 -2.93"]}, "Bader_charges_and_volumes_in_PBEsol": "Pt +0.14 e and 19.5 Å³; the perfect host's N -1.57 e and 9.6 Å³; the perfect host's Ta +1.57 e and 11.6 Å³", "elastic_dipole_eV": {"PBEsol": [1.3, 1.3, -12.4, 0.0, 0.0, 0.0], "r²SCAN": [2.4, 2.4, -12.6, 0.0, 0.0, 0.0], "RPBE": [3.2, 3.2, -11.6, 0.0, 0.0, 0.0]}, "relaxation_volume_Å3": {"PBEsol": -1.2, "r²SCAN": -0.9, "RPBE": -0.6}}, "saddle": {"structure_in_PBEsol": {"point_group_within_0.04_Å": "m", "in_words": "One Pt has 3 N at 2.19 to 2.25 Å, and lies 0.25 Å from a site of Ta, which in the perfect crystal has 6 neighbours at a mean 2.22 Å. One Ta lies between the sites, with 2 N at 1.92 to 1.96 Å. A site of Ta, which in the perfect crystal has 6 neighbours at a mean 2.22 Å, is empty, with 6 N at 2.24 to 2.38 Å from its middle. A second has the same distances.", "nearest_atoms_Å": ["Pt -1.71 0.99 0.20", "Ta 0.68 -0.39 -0.10", "N -0.21 0.12 -1.72", "N -0.22 0.13 1.56", "N 1.32 -2.36 -1.46", "N 2.71 0.04 -1.46", "N 1.33 -2.38 1.38", "N -1.64 2.83 1.48", "N -3.27 0.01 1.48", "N 2.73 0.04 1.38", "N -1.77 -2.44 -1.54", "N -1.76 -2.44 1.44", "N 1.23 2.75 -1.54", "N 1.23 2.75 1.44"]}, "change_in_the_cell's_moment_μB": {"PBEsol": 0.0, "r²SCAN": 1.4, "RPBE": 1.2}, "guest's_moment_μB": {"PBEsol": 0.0, "r²SCAN": 0.0, "RPBE": 0.0}, "Bader_charges_and_volumes_in_PBEsol": "Pt -0.17 e and 17.0 Å³; Ta +1.96 e and 12.9 Å³", "elastic_dipole_eV": {"PBEsol": [13.1, 6.3, -12.3, -0.5, 0.8, -5.9], "r²SCAN": [13.7, 7.8, -11.6, -0.5, 0.9, -5.1], "RPBE": [14.4, 8.8, -10.5, -0.6, 1.1, -4.9]}, "relaxation_volume_Å3": {"PBEsol": 1.5, "r²SCAN": 1.9, "RPBE": 2.5}}, "hop": {"largest_moves_between_its_ends": "Ta by (1.3, 2.3, 0.0) Å", "barrier_eV": {"PBEsol": 3.56, "r²SCAN": 3.37, "RPBE": 3.25}, "migration_dipole_eV": {"PBEsol": [11.8, 5.0, 0.0, -0.5, 0.8, -5.9], "r²SCAN": [11.2, 5.4, 1.0, -0.5, 0.9, -5.1], "RPBE": [11.2, 5.6, 1.1, -0.6, 1.1, -4.9]}, "migration_volume_Å3": {"PBEsol": 2.7, "r²SCAN": 2.8, "RPBE": 3.1}, "slopes_of_the_barrier": {"meV_per_%_of_biaxial_strain": {"(0 0 1)": {"PBEsol": -168, "r²SCAN": -163, "RPBE": -164}}, "meV_per_%_of_strain_under_uniaxial_stress": {"[1 0 0], [0 1 0]": {"PBEsol": -103, "r²SCAN": -95, "RPBE": -94}, "[1 1 0]": {"PBEsol": 28, "r²SCAN": 18, "RPBE": 15}}}, "classical_rates_with_an_assumed_prefactor_of_1e13_per_s": {"at_400_°C": {"log10_of_hops_per_s": {"PBEsol": -13.7, "r²SCAN": -12.3, "RPBE": -11.4}, "factor_at_1_GPa_of_pressure": {"PBEsol": 0.75, "r²SCAN": 0.74, "RPBE": 0.71}, "range_of_the_methods_in_decades": 2.3}}}, "agreement_of_the_methods": "Each of the defect's volumes and slopes has 3 methods. Of the 6 that aren't close to zero, they agree on every sign, and their range is a median 28% of the largest size.", "series_in_PBEsol": {"hydrostatic_pressure": {"volume_change_%": [-1.5, 0.0, 1.5], "pressure_GPa": [5.57, 0.0, -5.19], "lowest_form": {"mean_distance_from_Pt_to_its_3_nearest_N_Å": [1.993, 2.003, 2.013], "mean_distance_from_an_empty_site_of_Ta_to_its_neighbours_Å": [2.382, 2.397, 2.412]}, "saddle": {"mean_distance_from_Pt_to_its_3_nearest_N_Å": [2.218, 2.229, 2.241], "mean_distance_from_an_empty_site_of_Ta_to_its_neighbours_less_any_that_has_left_its_site_Å": [2.29, 2.307, 2.324]}, "barrier_eV": [3.649, 3.561, 3.47]}, "biaxial_strain_on_(0 0 1)": {"strain_%": [-2.0, -1.0, 0.0, 1.0, 2.0], "stress_GPa": [-17.87, -8.59, 0.0, 7.93, 15.24], "volume_change_per_unit_strain": 1.63, "lowest_form": {"mean_distance_from_Pt_to_its_3_nearest_N_Å": [1.973, 1.988, 2.003, 2.02, 2.036], "mean_distance_from_an_empty_site_of_Ta_to_its_neighbours_Å": [2.371, 2.383, 2.397, 2.41, 2.425]}, "saddle": {"mean_distance_from_Pt_to_its_3_nearest_N_Å": [2.192, 2.21, 2.229, 2.25, 2.273], "mean_distance_from_an_empty_site_of_Ta_to_its_neighbours_less_any_that_has_left_its_site_Å": [2.278, 2.293, 2.307, 2.321, 2.335]}, "barrier_eV": [3.837, 3.714, 3.561, 3.377, 3.161]}, "uniaxial_stress_along_[1 0 0]_unless_another_is_named": {"strain_%": [-1.0, 0.0, 1.0], "stress_GPa": [-6.01, 0.0, 5.63], "volume_change_per_unit_strain": 0.58, "lowest_form": {"mean_distance_from_Pt_to_its_3_nearest_N_Å": [1.998, 2.003, 2.009], "mean_distance_from_an_empty_site_of_Ta_to_its_neighbours_Å": [2.392, 2.397, 2.401]}, "saddle": {"direction": ["[1 1 0]", null, "[1 0 0]"], "mean_distance_from_Pt_to_its_3_nearest_N_Å": [2.221, 2.229, 2.236], "mean_distance_from_an_empty_site_of_Ta_to_its_neighbours_less_any_that_has_left_its_site_Å": [2.301, 2.307, 2.312]}, "barrier_eV": [3.539, 3.561, 3.47]}}, "run_times": ["PBEsol relaxation and search for lower states of the perfect supercell, in the DFT code (96 atoms): 102 s on 32 vCPUs (AMD EPYC).", "PBEsol relaxation and search for lower states, in the DFT code (95 atoms): 344 s on 32 vCPUs (AMD EPYC).", "PBEsol relaxations and searches for lower states under strain of the perfect supercell, in the DFT code, 4 runs (96 atoms): 244 to 981 s each on 32 vCPUs (AMD EPYC, Intel Xeon).", "PBEsol relaxations and searches for lower states under strain, in the DFT code, 3 runs (95 atoms): 667 to 3,623 s each on 32 vCPUs (AMD EPYC, Intel Xeon).", "PBEsol saddle search, in the DFT code (95 atoms): 1,289 s on 32 vCPUs (Intel Xeon).", "PBEsol saddle search and search for lower states, in the DFT code (95 atoms): 8,758 s on 32 vCPUs (Intel Xeon).", "PBEsol saddle searches and searches for lower states under strain, in the DFT code, 3 runs (95 atoms): 3,628 to 15,073 s each on 32 vCPUs (AMD EPYC, Intel Xeon).", "PBEsol saddle searches and searches for lower states under strain, in the DFT code, in which at least one calculation stopped for want of memory (95 atoms): 5,495 s on 32 vCPUs (Intel Xeon).", "r²SCAN relaxation and search for lower states of the perfect supercell, in the DFT code (96 atoms): 177 s on 32 vCPUs (AMD EPYC).", "r²SCAN relaxation and search for lower states, in the DFT code (95 atoms): 1,698 s on 32 vCPUs (Intel Xeon).", "r²SCAN saddle search and search for lower states, in the DFT code (95 atoms): 4,146 s on 32 vCPUs (AMD EPYC).", "RPBE relaxation and search for lower states of the perfect supercell, in the DFT code (96 atoms): 99 s on 32 vCPUs (AMD EPYC).", "RPBE relaxation and search for lower states, in the DFT code (95 atoms): 1,330 s on 32 vCPUs (AMD EPYC).", "RPBE saddle search and search for lower states, in the DFT code (95 atoms): 3,928 s on 32 vCPUs (Intel Xeon)."]}